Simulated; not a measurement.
{"formula": "SrLaRh4", "space_group": "F-43m", "property": "surface energy and work function", "of": {"face": "(1 1 0)", "termination": "half a plane of Rh, with SrLaRh2 at 1.36 Å beneath it as cut"}, "method": {"name": "r²SCAN on a slab", "program": "dft", "known_error": "In our r²SCAN tests, work functions were 0.2 eV too low on average and up to 0.7 (37 faces of 16 crystals), and five elements' mean surface energies within 21% of measurement; compounds' are untested."}, "notes": ["The surface stress is rough: in our test on one face of a metal, it went from 0.8 to 1.9 N/m with the mesh and the thickness.", "The cut leaves half of one plane on each side, and a face that ends in a whole plane can have very different values.", "The cut breaks 19.2 Sr–Rh (3.18 Å), 14.4 La–Rh (3.18 Å), 14.4 Rh–Rh (2.71 Å) and 4.8 Sr–La (3.32 Å) bonds per nm², for the two new faces together.", "The slab is bare and stoichiometric. A learned potential (PET-OMat) chose its cut and starting positions, from which r²SCAN relaxed it. A reconstruction may have been missed, and no other thickness was tried."], "values": {"surface_energy_J_per_m2": 1.5, "work_function_eV": 3.32, "tensile_surface_stress_averaged_over_directions_N_per_m": 1.2, "outer_atoms_move_out_from_slab_middle_A": {"Rh": -0.2}}, "structure": {"cell": {"a": 7.673}, "sites": [["Sr", "4a", 0, 0, 0], ["La", "4c", 0.25, 0.25, 0.25], ["Rh", "16e", 0.625, 0.625, 0.625]], "relaxed_in": "r²SCAN", "starting_structure": "a calculated one from the Alexandria database", "slab": {"atoms": 30, "thickness_A": 13.6, "surface_cell": {"a": 5.43, "b": 7.67, "gamma": 90.0}}}, "ground_state": {"method": "r²SCAN", "program": "dft", "energy_above_hull_meV_per_atom": 0, "magnetic_order": "none"}, "notes_on_the_results": {"notes": ["Another cut of this face gives 1.59 J/m², as the mean of its two sides."]}, "run_times": {"this_property": ["The learned potential PET-OMat, first guess at the structure, which DFT may not use (6 atoms): 10 s on 4 vCPUs (AMD EPYC).", "The learned potential PET-OMat, screening and relaxations of candidate slabs, 3 runs (at most 112 atoms): from 66 s (1 face) to 2.6 min (7 faces) on 16 vCPUs (AMD EPYC), summing to 5.0 min.", "r²SCAN relaxation in a fixed cell, 7 runs (cell with vacuum): from 25 s (24 atoms, 49 k-points, 5 steps) to 3.3 min (48 atoms, 28 k-points, 11 steps) on 16 vCPUs, summing to 8.6 min.", "r²SCAN single point, 9 runs: from 20 s (24 atoms, 100 k-points, cell with vacuum) to 2.1 min (48 atoms, 60 k-points, cell with vacuum) on 16 vCPUs, summing to 10 min.", "r²SCAN single point, 3 runs (6 atoms): from 62 s (1,700 k-points) to 1.8 min (1,920 k-points) on 4 vCPUs, summing to 4.3 min.", "Together these used 6.6 vCPU-hours.", "These runs were for 7 cuts of its faces together."]}}